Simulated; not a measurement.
{"formula": "K4Rh3IrS8", "space_group": "R-3m", "property": "Bader charges", "method": {"name": "r²SCAN, with Bader's analysis of the density", "program": "our DFT code", "known_error": "In our tests on over 100 crystals, our DFT code's and VASP's mean charges of an element differed by 0.01 e in the median, and by about 0.3 e at most, in perchlorates, where our DFT code's match a calculation with all the electrons."}, "notes": ["A Bader charge is not an oxidation state: in a salt it's usually smaller, and in an alloy it also counts how the atoms share the space.", "Our own script averages the atoms' charges, and gives any maximum of the density on a bond between two like atoms of a non-metal or metalloid to those atoms.", "The values leave out spin–orbit coupling.", "The remaining notes are on the crystal's structure and ground state.", "The gap in r²SCAN is typically 20 to 30% too narrow, by our tests."], "structure": {"cell": {"a": 7.376, "c": 20.332}, "sites": [["K", "3a", 0, 0, 0], ["K", "9e", 0.5, 0, 0], ["Rh", "9d", 0.5, 0, 0.5], ["Ir", "3b", 0, 0, 0.5], ["S", "6c", 0, 0, 0.2231], ["S", "18h", 0.1664, 0.8336, 0.556]], "relaxed_in": "r²SCAN", "starting_structure": "a calculated one from the Alexandria database"}, "values": {"mean_charges_e": {"K": 0.79, "Rh": 0.59, "Ir": 0.58, "S": -0.69}, "mean_basin_volumes_Å3": {"K": 19.6, "Rh": 15.1, "Ir": 16.9, "S": 22.4}}, "ground_state": {"method": "r²SCAN", "program": "our DFT code", "energy_above_hull_meV_per_atom": 0, "magnetic_order": "none"}, "run_times": {"this_property": ["Our DFT code, r²SCAN single point with Bader charges (16 atoms, 5×5×5 k-mesh): 41 s on 4 vCPUs (Intel Xeon)."]}}